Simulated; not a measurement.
{"step": "OH* → H* + O*", "face": "D0₂₃-ZrAl₃(110)", "about": "Part of a network of reactions for the thermal atomic layer deposition of ZrAl3 on itself. The slab was cut from the crystal at rev-vdW-DF2's lattice (a = 4.007, c = 17.296 Å), and is 8.6 Å thick, with its lowest 57% of atoms held and Al outermost. In rev-vdW-DF2 it had the lowest surface energy of 26 endings of 5 low-index faces that aren't polar, each in its smallest cell, at chemical potentials midway between those of the film's equilibria with its two neighbouring solids. In rev-vdW-DF2's tests of this slab with Cl, CO and an adatom, a finer k-mesh than the energies' moved an energy of adsorption by up to 0.03 eV (1.9%), a wider cell (where the site was the same) by 0.01 eV (0.7%), and more held layers by 0.05 eV (3.6%), where the percentages are of those energies' mean size. The film is taken to be this form of the crystal, though it may grow in another, or be amorphous.", "method": "Plane-wave PAW DFT in our DFT code. rev-vdW-DF2 made the structures and vibrations, from starts that learned potentials proposed, and r²SCAN+rVV10, optB88-vdW and RPBE are single points on those structures. optB88-vdW is close kin to rev-vdW-DF2, so their agreement shows little, and RPBE has no dispersion, so it binds large fragments too weakly. A star marks what is adsorbed. Each fragment is alone in its cell on a clean face, where a film that grows is crowded and rough. Energies are electronic, with no zero-point energy unless they say so. The slab is Al66Zr18, with its lowest 48 atoms held, in a cell of 1.47 nm² by 22.5 Å, with a dipole correction. Its k-mesh is 2×2 shifted for structures and 3×3 shifted for energies, which are extrapolated from a Gaussian smearing of 0.2 eV. Each energy had a search for lower electronic states. rev-vdW-DF2's also tested for a magnet, and the other methods have spin only where it found one. Wavenumbers are with the slab held still, so by the reduced mass the stretch of a bond to one of its atoms is too low, by up to about half where that atom is much the lighter. Reactants and products are each at their lowest found, and apart, from runs that aren't among those timed here. Atoms count as bonded within 1.22 times the sum of their covalent radii plus 0.1 Å, and hollows of different stacking aren't told apart.", "search": "The learned potential PET-MAD began 18 scans and 40 guesses with the bonds half made, and refined the lowest, which it also tried at 24 other places. Another learned potential climbed from 32 copies of the lowest tops. DFT tried 2 of the lowest paths, and a lower one may exist. Moves between sites and conformers are taken to be faster than the step. One calculator jumped between all these structures, which is the likely cause of any warning on its trajectory's energy.", "known_errors": ["Against 15 barriers of small molecules on Ru, Rh, Ir and NiAl, derived from measurements (three are those of functionals that match molecular beams, one of them RPBE), the mean absolute error was 0.41 eV (46% of the mean size) in rev-vdW-DF2, 0.50 (55%) in r²SCAN+rVV10, 0.35 (39%) in optB88-vdW and 0.16 (18%) in RPBE. On average rev-vdW-DF2 put the 7 from the gas 0.56 eV (77%) too low, the 5 splittings on the surface 0.29 eV (31%) too low and the 3 recombinations 0.28 eV (22%) too high. In rev-vdW-DF2, 29 differences between them of over 0.2 eV (0.87 on average) were 58% off, and 86% had the right sign. So rev-vdW-DF2 missed our pass mark (0.2 eV and 25%, with differences under 50% off and 85% right in sign). RPBE met it. Trends between faces are barely tested. No measured case had a halogen, a precursor or a large ligand, or was on Mo or a silicide.", "A random 162 steps were searched again on PET-MAD alone, about three times as hard and from another seed. In rev-vdW-DF2 its top was over 0.1 eV lower (about 14% of a typical barrier) in 24, and that much higher in 11. Only 10 of the lower ones were converged saddles that lead to the products, and those were at most 0.5 eV lower.", "As a test of the program alone, VASP made r²SCAN+rVV10 single points on the same structures for 1099 steps of smaller fragments without spin. Its barriers differed from our DFT code's by a mean 0.004 eV (0.6% of their mean size), and by at most 0.03."], "outcome": "The top is a saddle that was converged on DFT's forces, with a negative curvature along its mode. DFT relaxations from its two sides gave the structures before and after it. Those could stop at 0.05 eV/Å, so either may be a shelf and no true minimum.", "top_above_the_reactants_eV": {"rev-vdW-DF2": 0.93, "r²SCAN+rVV10": 1.08, "optB88-vdW": 0.93, "RPBE": 1.1, "range": "0.17 eV, 17% of their mean size (0.15 eV without RPBE)"}, "reaction_energy_eV": {"rev-vdW-DF2": -0.48, "r²SCAN+rVV10": -0.44, "optB88-vdW": -0.58, "RPBE": -0.28, "range": "0.30 eV, 67% of their mean size (0.14 eV without RPBE)", "signs": "agree"}, "rates": {"about": "By transition-state theory, at kT/h over the highest in free energy of the top and the two sides, with no tunnelling, diffusion or count of equivalent paths. Where two fragments meet, a constant is per site, and is to be multiplied by both coverages. The adsorbate's atoms vibrate harmonically on a rigid slab, with imaginary modes and those under 50 cm⁻¹ raised to that, which understates the entropy of what is loosely bound.", "°C": [200, 300, 400], "forward": {"rev-vdW-DF2_zero_point_change_to_the_top_eV": -0.18, "rev-vdW-DF2_prefactor_over_the_top_at_300_°C_per_s": "5.7e+12", "log10_rate_constant_per_s": {"rev-vdW-DF2": [4.7, 6.2, 7.2], "r²SCAN+rVV10": [3.2, 4.9, 6.1], "optB88-vdW": [4.8, 6.2, 7.2], "RPBE": [2.9, 4.7, 5.9], "range": [1.9, 1.5, 1.3], "range_without_RPBE": [1.6, 1.3, 1.1]}}, "backward": {"rev-vdW-DF2_zero_point_change_to_the_top_eV": -0.06, "rev-vdW-DF2_prefactor_over_the_top_at_300_°C_per_s": "1.3e+13", "log10_rate_constant_per_s": {"rev-vdW-DF2": [-1.4, 1.2, 3.0], "r²SCAN+rVV10": [-2.5, 0.2, 2.2], "optB88-vdW": [-2.4, 0.4, 2.3], "RPBE": [-1.1, 1.5, 3.2], "range": [1.4, 1.3, 1.0], "range_without_RPBE": [1.1, 1.0, 0.8]}}}, "in_rev-vdW-DF2": {"apart": {"OH*": "O to 2 Al", "H*": "H to 2 Al", "O*": "O to 2 Al and 1 Zr"}, "along_the_path": {"before": {"eV_against_the_top_on_the_structures_mesh": -0.53, "parting_O1–H2_Å": 0.98, "bonded": "O to 2 Al"}, "top": {"eV_against_the_top_on_the_structures_mesh": 0.0, "parting_O1–H2_Å": 1.35, "bonded": "O to 2 Al and 1 Zr; H to 1 Zr"}, "after": {"eV_against_the_top_on_the_structures_mesh": -1.32, "parting_O1–H2_Å": 2.62, "bonded": "O to 2 Al and 1 Zr; H to 2 Al and 1 Zr"}}, "at_the_top": {"bonds_to_the_slab_Å": {"O1–Al(s)": [1.86, 1.86], "O1–Zr(s)": [2.47], "H2–Zr(s)": [2.09]}, "bader_charge_e": -1.49, "bader_charges_e": {"O1": -1.51, "H2": 0.02}, "work_function_eV": {"clean": 4.21, "with_it": 4.2}, "d_band_centre_of_the_bonded_atoms_when_clean_eV": 1.24, "largest_move_of_a_slab_atom_Å": 0.16, "wavenumbers_cm-1": "1403i 273 389 394 577 1241", "structure_Å": "O1 0.00 0.00 0.47; H2 0.98 -0.93 0.57; Zr(s) 1.05 -1.04 -1.52; Al(s) -1.62 -0.59 -0.24; Al(s) 0.56 1.63 -0.25"}}, "run_times": ["a search for a fragment's poses with the learned potential PET-MAD (86 atoms): 85 s on 16 vCPUs (AMD EPYC).", "a search for a step's saddles with the learned potential PET-MAD (86 atoms): 589 s on 16 vCPUs (AMD EPYC).", "rev-vdW-DF2 search for a saddle and its ends in our DFT code, with the learned potential PET-MAD choosing the steps (86 atoms): 352 s on 16 vCPUs (AMD EPYC).", "rev-vdW-DF2 relaxation of a slab in our DFT code (84 atoms): 34 s on 16 vCPUs (Intel Xeon).", "rev-vdW-DF2 single point on a slab in our DFT code, with a search for lower electronic states, 3 runs (84 to 86 atoms): 20 to 526 s each on 16 vCPUs (AMD EPYC, Intel Xeon).", "r²SCAN+rVV10 single point on a slab in our DFT code, with a search for lower electronic states, 2 runs (84 to 86 atoms): 74 to 139 s each on 16 vCPUs (AMD EPYC, Intel Xeon).", "optB88-vdW single point on a slab in our DFT code, with a search for lower electronic states, 2 runs (84 to 86 atoms): 76 to 95 s each on 16 vCPUs (Intel Xeon).", "RPBE single point on a slab in our DFT code, with a search for lower electronic states, 2 runs (84 to 86 atoms): 25 to 41 s each on 16 vCPUs (AMD EPYC, Intel Xeon).", "searches for saddles and their ends with a learned potential, and not DFT (86 atoms): 14 s on one shared H100.", "rev-vdW-DF2 force constants of an adsorbate by finite differences in our DFT code (86 atoms): 116 s on 16 vCPUs (AMD EPYC)."]}